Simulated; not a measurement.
{"formula": "Ca3Mg2In", "space_group": "Cmmm", "property": "plasma frequency and Fermi velocity", "method": {"name": "r²SCAN", "program": "The DFT code and BoltzTraP2 26.3.1", "known_error": "In our tests on 28 metals, its plasma frequencies missed the measured ones by 13% in the median and were mostly too high, most of all in the magnets Fe and FeSn, at 1.7 and 2.6 times the measured."}, "notes": ["BoltzTraP2 interpolated the bands from 1313 irreducible k-points. The sums over the Fermi surface are at 300 K, without spin–orbit coupling. The plasma frequency is Drude's, unscreened. All electrons are taken to have one mean free path λ, which isn't calculated. Correlations that make electrons heavier are left out."], "values": {"plasma_frequency_eV": 4.94, "rms_fermi_velocity_1e5_m_per_s": 6.79, "resistivity_times_mean_free_path_1e-16_ohm_m2": 14.5, "lowest_plasma_frequency_eV": 4.73, "highest_plasma_frequency_eV": 5.31, "resistivity_times_mean_free_path_along_best_axis_1e-16_ohm_m2": 12.6, "resistivity_times_mean_free_path_along_worst_axis_1e-16_ohm_m2": 16.3}, "structure": {"cell": {"a": 5.484, "b": 16.548, "c": 3.967}, "sites": [["Ca", "2a", 0, 0, 0], ["Ca", "4i", 0, 0.3396, 0], ["Mg", "4j", 0, 0.1718, 0.5], ["In", "2c", 0.5, 0, 0.5]], "relaxed_in": "r²SCAN", "starting_structure": "a calculated one from the Alexandria database"}, "ground_state": {"method": "r²SCAN", "program": "dft", "energy_above_hull_meV_per_atom": 37, "magnetic_order": "none"}, "notes_on_the_results": {"notes": ["The plasma frequency is 5.31 eV along c, 4.76 along b and 4.73 along a, with a root mean square of 4.94. On their own k-mesh, these sums have 0.61 states per eV and atom at the Fermi level.", "The resistivity times λ is 12.6 × 10⁻¹⁶ Ω m² along c, 15.2 along a and 16.3 along b, with a harmonic mean of 14.5."]}, "run_times": {"this_property": ["r²SCAN single point with band energies (6 atoms, 240 k-points, bands at 79 k-points): 10 s on 4 vCPUs (AMD EPYC).", "r²SCAN single point with band energies, 6 runs (6 atoms, 240 k-points): from 6 s (bands at 204 k-points) to 26 s (bands at 1,313 k-points) on 16 vCPUs (AMD EPYC), summing to 66 s.", "BoltzTraP2, band interpolation and Boltzmann transport, 4 runs (6 atoms, 5 bands): from 10 s (79 irreducible k-points) to 16 s (1,313 irreducible k-points) on 4 vCPUs (AMD EPYC), summing to 46 s.", "Together these used 21 vCPU-minutes."]}}